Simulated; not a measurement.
{"formula": "Ag2SnGeS4", "space_group": "Pmn2_1", "property": "point defect", "of": {"defect": "Dy on Sn's site"}, "method": {"name": "r²SCAN supercell at one k-point, searched from several starting structures in PBEsol, corrected for its size, and set against HSE06's band edges, with the 4f electrons of Dy held in the core, as many as Dy³⁺ has", "program": "VASP 6.6.1, with our DFT code for the band edges and the permittivity, and pydefect 0.10.1 for the correction", "known_error": "This sort of defect wasn't checked systematically, but donors' levels deeper than 0.1 eV were 0.4 eV from measured ones on average, and anion vacancies' 0.6 eV; any level at which the 4f shell of Dy gains or loses an electron is missing, and so is any charge that needs one; formation energies were 0.5 eV off for Schottky and Frenkel pairs, nearly all in halides, and a like calculation of neutral oxygen vacancies was 0.8 eV off."}, "notes": ["Charges from +1 to −1 were calculated, in a supercell of 64 atoms whose images lie 12.5 Å apart. There, at one mean-value k-point, away from Γ, VASP relaxed twelve defect structures with PBEsol, and then, with r²SCAN, the best at each charge that the defect held. A relaxation stops, often at its first step in the second functional, once it is predicted to gain under 4 meV more in the first or 8 meV in the second, and that gain is counted. One that runs out of steps may have up to 50 meV left. The size correction (after Kumagai and Oba) uses a static permittivity of 10 to 25 by axis.", "The 4f electrons of Dy are held in the core, so any band edge, level or trapping that they would bring is left out.", "This Dy has its usual valence at a charge of +1, so at −1 the last electrons may be trapped on the host's atoms beside it. Only the nearest neighbours are listed, so longer bonds may be left out.", "The remaining notes are on the crystal's structure and ground state.", "r²SCAN puts Cu's and Ag's filled d levels too high, so such a compound's gap is typically 0.6 to 1.1 eV too narrow, and can close."], "caution": "Some of these results are doubtful; see the notes after them.", "values": {"host_band_gap_eV": 2.19, "stable_charges": [1, -1], "further_charges_may_be_stable": true, "transition_levels": [{"charges": "+1/-1", "above_valence_band_eV": 1.36, "below_conduction_band_eV": 0.83}], "formation_energy_with_fermi_level_at_valence_band_top_eV": {"+1": 0.35, "-1": 3.06}, "formation_energy_with_fermi_level_in_mid_gap_eV": 1.44, "growth_for_these_energies": {"favours_the_defect": "most", "chemical_potentials_from_elements_at_0_K_eV": {"Dy": -5.18, "Sn": -0.42}, "in_equilibrium_with": ["the phases into which the crystal would decompose, in its place", "elemental Ag", "solid SnS from the Materials Project", "solid SnGeS₃ from the Materials Project", "solid Ag₂GeS₃ from our own calculations", "solid Dy₂S₃ from the Materials Project"]}}, "structure": {"cell": {"a": 9.177, "b": 6.549, "c": 6.229}, "sites": [["Ag", "4b", 0.2464, 0.2007, 0], ["Sn", "2a", 0, 0.7357, 0.0324], ["Ge", "2a", 0, 0.3385, 0.4964], ["S", "2a", 0, 0.347, 0.1324], ["S", "2a", 0, 0.663, 0.6123], ["S", "4b", 0.2037, 0.1863, 0.5945]], "relaxed_in": "r²SCAN", "starting_structure": "a calculated one from the Alexandria database"}, "ground_state": {"method": "r²SCAN", "program": "our DFT code", "energy_above_hull_meV_per_atom": 11, "magnetic_order": "none"}, "notes_on_the_results": {"notes": ["Aligned by the mean electrostatic potential, HSE06's valence-band top lies 0.27 eV below r²SCAN's, and its conduction-band bottom 0.15 eV above r²SCAN's, whose gap is 1.77 eV with the supercell's settings. These values leave out spin–orbit coupling, which narrows the ground state's gap by 0.02 eV. Unless it is said below, a deep level stays put while those edges move, so its depth changes by that edge's shift.", "The level (+1/−1) is where those two charges cross, but the charge 0 may be stable between them, since the search for a trapped electron found only one that has at most a quarter of its orbital on any one atom, and whose depth this method can't give. Such a carrier can still be a small polaron that one atom shares with its neighbours. By r²SCAN or r²SCAN+rVV10, with the self-interaction taken out, most that we examined had over two thirds of their orbital on seven atoms. The charge of −1 may not be stable at all, since the state at a charge of 0 may lie lower.", "At a charge of +1, it has 5 S at 2.60 to 2.99 Å, where Sn had 4 S at 2.62 to 2.79 Å, and lies 0.4 Å off the site. At a charge of −1, it has 4 S at 2.46 to 2.67 Å, where Sn had 4 S at 2.62 to 2.79 Å, and lies 0.8 Å off the site, and one S atom has moved 1.1 Å towards the defect's site.", "These energies put the crystal 11 meV per atom above its competing phases of other formulas, which is within the functional's error, so it is taken as level with them, which narrows the chemical potentials' range or fixes them.", "These further numbers aren't settled. A state at a charge of 0 isn't counted, since a carrier might trap itself more deeply. If it is counted, then by r²SCAN's own states, at +1, 0 and −1, the metastable (+1/0) lies 0.58 eV below the conduction-band bottom. At a charge of 0 the search for a trapped electron found one that is bound by 0.65 eV, but only 23% of it lies on its leading atom. The distortion that traps the electron costs 0.65 eV, so that its light would peak at 0.89 eV."]}, "run_times": {"this_property": ["Our DFT code, r²SCAN single point (16 atoms, 24 k-points): 12 s on 4 vCPUs (AMD EPYC).", "Our DFT code, HSE06 single point with band energies (16 atoms, 24 k-points, bands at 9 k-points): 3.4 min on 16 vCPUs (AMD EPYC).", "Our DFT code, r²SCAN single point with band energies (16 atoms, 64 k-points, bands at 4 k-points): 21 s on 4 vCPUs (Intel Xeon).", "Our DFT code, r²SCAN DFPT Γ-point phonons, permittivity and Born charges with their ground state (16 atoms, 36 k-points, 567-point k-mesh for the density and further k-points of its own for the field's response): 5.6 min on 16 vCPUs (AMD EPYC).", "pydefect, finite-size charge corrections, 18 runs: 2 to 4 s each on 4 vCPUs (AMD EPYC), summing to 41 s.", "Its runs, timed or not, include those on the perfect crystal, and any on an element, but not those behind its hull of competing phases."]}}